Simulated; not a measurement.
{"material": "amorphous Ge₂₅As₇Te₆₈", "family": "selector and phase-change alloys", "design": {"base": "Te", "second": "As", "second_percent": 7, "third": "Ge", "third_percent": 25, "fourth": null, "fourth_percent": 0}, "nominal_atomic_percent": {"As": 7.0, "Ge": 25.0, "Te": 68.0}, "method": "One cell of this glass, which learned potentials quenched from the melt and DFT then relaxed. One cell's values scatter about the glass's. The melts were cooled under a load, which was chosen to bring six trial glasses near their measured densities. So fast a quench leaves more disorder than a real glass has, and the composition may really crystallise or unmix. VASP then calculated the cells in r²SCAN+rVV10 at one k-point, without spin. A cell counts as relaxed if no force is over 0.15 eV/Å. A learned potential proposes how the ions follow a strain or a field, and directions in which it slides are pinned. That can leave one cell's modulus a fifth too high. The moduli are Voigt's averages, an upper bound. Neighbours are counted within 0.4 Å of the sum of their covalent radii but not across four-membered rings, and their means are over the atoms. The mean bond length averages each kind of bond's median. The formation energy is from the elements' crystals and molecules, whose runs had their own cutoff and k-meshes, with no correction. The electrons' responses are plain r²SCAN's. The spectrum is of independent electrons on a finer mesh, with the empty bands raised by HSE06's shift. Tauc's line is fitted where α is 100,000 to 400,000 per cm. The index is at 1550 nm, from that spectrum alone. The index leaves out the defects' absorption, below the Tauc gap or under 0.25 eV in r²SCAN. A nearly gapless cell's index can be a fifth from the others'.", "check_against_measurements": {"summary": "Against measurements on chalcogenide films and glasses, this method's mean error, and its root-mean-square error in a change, were: density 3% low and 4% (32 cases, and 1 with no value); Young's modulus 14% low and 20% (32 cases); index 7% high and 11% (18 cases); dielectric constant κ 4% high and 24% (8 cases, and 2 with no value); Tauc gap 22% low and 29% (27 cases). Over amorphous materials of all sorts, they were 1% high and 2% for 50 bond lengths, and 1% high and 13% for 53 coordination numbers. Between like materials the Tauc gap did no better than predicting no change. There were too few cases to judge dielectric constant κ. No formation energy or thermal conductivity was compared.", "properties": {"density": {"bar": "met", "least_change_taken_as_resolved": "10%"}, "Young's modulus": {"bar": "missed, with an error in a change of 20%, against a bar of 13% and 44% for predicting no change", "least_change_taken_as_resolved": "22%"}, "refractive index": {"bar": "missed, with an error in a change of 11%, against a bar of 3.5% and 22% for predicting no change", "least_change_taken_as_resolved": "13%"}, "mean bond length": {"bar": "missed, with an error in a change of 2.7% among films, against a bar of 2% and 22% for predicting no change", "least_change_taken_as_resolved": "4%"}, "mean coordination number": {"bar": "missed, with an error in a change of 13% (15% among films), against a bar of 10% and 69% for predicting no change", "least_change_taken_as_resolved": "17%"}}, "failed": {"Tauc gap, between like materials": "an error in a change of 29%, against a bar of 9% and 24% for predicting no change"}}, "doubts": ["Its gap in r²SCAN is under 0.25 eV on the spectrum's finer mesh, and defect levels often inflate such a cell's ε∞, which here is 14.5."], "atoms_in_the_cell": {"As": 6, "Ge": 25, "Te": 67}, "density_g_per_cm3": 5.288, "youngs_modulus_gpa": 23.282, "mean_coordination": 2.592, "mean_bond_length_angstrom": 2.651, "formation_energy_ev_per_atom": 0.067, "static_dielectric_constant": 25.216, "refractive_index": 4.196, "tauc_gap_ev": 0.745, "bulk_modulus_gpa": 16.386, "shear_modulus_gpa": 9.215, "electronic_dielectric_constant": 14.523, "hse06_gap_between_levels_at_gamma_ev": 0.617, "failures": [], "structure_from_the_learned_potential": {"cubic_cell_side_angstrom": 14.853, "positions_angstrom": {"As": [[10.276, 7.609, 4.365], [12.105, 3.529, 4.586], [3.053, 4.075, 1.542], [3.973, 13.108, 4.902], [9.305, 8.899, 6.239], [13.103, 5.166, 6.177]], "Ge": [[2.312, 11.396, 4.103], [5.677, 5.449, 13.719], [3.881, 12.01, 10.824], [12.137, 9.982, 13.047], [0.601, 13.233, 6.649], [6.649, 6.486, 0.909], [0.028, 4.81, 2.751], [11.757, 2.179, 14.77], [3.887, 2.176, 9.064], [4.331, 14.432, 10.909], [3.964, 0.016, 1.572], [1.621, 9.483, 11.574], [9.538, 4.899, 13.826], [9.381, 2.296, 7.006], [0.372, 12.691, 11.584], [6.692, 4.47, 8.545], [8.218, 11.838, 11.602], [3.872, 9.852, 7.068], [7.154, 13.098, 2.773], [5.876, 9.177, 3.528], [12.866, 9.802, 2.251], [10.13, 0.529, 2.887], [12.566, 7.38, 5.26], [12.476, 14.516, 6.314], [8.09, 8.342, 12.891]], "Te": [[2.078, 0.787, 10.406], [12.666, 0.649, 1.729], [1.634, 6.303, 1.36], [9.805, 7.099, 8.068], [7.08, 7.058, 8.774], [10.868, 13.345, 4.581], [6.039, 3.399, 6.299], [5.544, 14.497, 13.172], [7.999, 10.792, 13.926], [6.855, 0.581, 3.926], [10.061, 13.922, 8.965], [0.903, 5.136, 10.195], [14.435, 8.256, 3.66], [5.534, 8.822, 0.953], [11.034, 1.192, 12.477], [6.076, 10.546, 10.525], [11.525, 12.508, 13.411], [6.378, 10.965, 7.735], [13.503, 13.222, 8.362], [3.4, 9.032, 4.268], [14.107, 13.301, 13.916], [12.315, 5.151, 2.426], [10.433, 8.549, 11.532], [13.551, 12.256, 2.754], [8.921, 3.358, 9.337], [0.352, 3.091, 8.349], [2.473, 0.259, 14.372], [3.071, 13.641, 7.318], [6.033, 1.668, 1.472], [4.018, 7.254, 7.838], [14.635, 0.201, 4.95], [13.938, 10.201, 11.086], [4.767, 4.3, 10.317], [11.933, 1.96, 7.426], [10.348, 9.735, 2.826], [3.924, 3.496, 13.954], [7.534, 4.298, 12.271], [2.554, 11.509, 13.056], [2.867, 0.407, 3.892], [4.939, 12.439, 1.563], [1.261, 11.756, 1.754], [13.537, 4.127, 14.26], [2.845, 3.157, 6.944], [2.27, 10.674, 9.247], [0.299, 2.499, 12.561], [0.675, 5.23, 5.235], [9.155, 7.153, 0.307], [2.11, 7.19, 12.718], [9.592, 3.18, 0.935], [13.157, 1.879, 10.754], [11.309, 10.631, 6.696], [7.351, 11.13, 4.55], [5.829, 0.469, 8.997], [7.947, 14.387, 11.709], [13.411, 8.61, 14.847], [0.854, 2.517, 1.7], [9.49, 3.912, 4.959], [12.87, 8.556, 7.608], [8.369, 14.7, 6.875], [6.28, 5.098, 3.043], [9.293, 13.306, 1.33], [4.934, 7.622, 12.441], [9.973, 11.181, 9.757], [1.252, 7.254, 8.466], [6.752, 7.13, 4.896], [11.75, 5.46, 12.542], [0.449, 10.795, 5.817]]}}, "structure_relaxed_by_dft": {"cubic_cell_side_angstrom": 15.031, "positions_angstrom": {"As": [[10.323, 7.732, 4.306], [12.073, 3.513, 4.673], [3.065, 4.073, 1.705], [4.055, 13.108, 4.958], [9.32, 8.982, 6.215], [12.951, 5.256, 6.239]], "Ge": [[2.345, 11.512, 4.034], [5.642, 5.535, 14.009], [4.051, 12.242, 11.017], [12.499, 9.929, 13.071], [0.544, 13.394, 6.606], [6.844, 6.679, 0.848], [14.945, 4.814, 2.83], [11.883, 2.149, 14.886], [3.792, 2.313, 9.417], [4.538, 14.658, 11.053], [4.135, 0.08, 1.703], [1.685, 9.204, 10.965], [9.62, 4.977, 13.968], [9.51, 2.26, 7.197], [0.588, 12.687, 11.707], [6.704, 4.519, 8.692], [8.336, 12.008, 11.717], [3.926, 10.064, 7.062], [7.341, 13.215, 2.801], [5.982, 9.313, 3.561], [13.038, 9.795, 2.119], [10.297, 0.561, 2.852], [12.603, 7.486, 5.237], [12.602, 14.744, 6.291], [8.359, 8.48, 13.031]], "Te": [[2.141, 0.713, 10.709], [12.873, 0.715, 1.709], [1.659, 6.32, 1.559], [9.773, 7.216, 8.107], [7.064, 7.136, 8.786], [10.996, 13.605, 4.575], [5.956, 3.324, 6.54], [5.792, 14.803, 13.326], [8.481, 10.984, 14.053], [7.087, 0.499, 4.014], [10.303, 14.028, 9.139], [1.013, 5.217, 10.876], [14.509, 8.244, 3.621], [5.716, 9.001, 0.968], [11.229, 1.122, 12.605], [6.168, 10.657, 10.676], [11.842, 12.401, 13.601], [6.44, 11.108, 7.94], [13.566, 13.324, 8.28], [3.449, 9.136, 4.15], [14.409, 13.35, 13.99], [12.347, 5.037, 2.45], [10.681, 8.652, 11.58], [13.698, 12.253, 2.627], [9.003, 3.46, 9.455], [0.231, 3.476, 8.734], [2.655, 0.498, 14.692], [3.028, 13.889, 7.369], [6.214, 1.685, 1.645], [3.815, 7.509, 8.037], [14.784, 0.204, 4.935], [14.23, 10.326, 11.06], [4.779, 4.481, 10.515], [12.087, 1.955, 7.563], [10.536, 9.9, 2.823], [4.013, 3.356, 14.341], [7.529, 4.567, 12.43], [2.698, 11.609, 13.108], [3.04, 0.327, 4.062], [5.061, 12.65, 1.613], [1.255, 12.066, 1.706], [13.593, 4.205, 14.43], [2.672, 3.206, 7.29], [2.478, 11.331, 9.101], [0.239, 2.514, 12.737], [0.363, 5.029, 5.398], [9.405, 7.258, 0.291], [2.004, 7.53, 13.126], [9.681, 3.166, 0.835], [13.35, 1.956, 10.842], [11.298, 10.715, 6.71], [7.5, 11.255, 4.6], [5.812, 0.727, 9.042], [8.072, 14.576, 11.721], [13.579, 8.476, 14.933], [0.843, 2.561, 1.748], [9.433, 3.743, 5.041], [13.0, 8.73, 7.54], [8.496, 14.866, 7.164], [6.405, 5.264, 2.974], [9.451, 13.467, 1.324], [4.762, 7.693, 12.709], [10.093, 11.275, 9.904], [1.141, 7.331, 8.946], [6.731, 7.193, 4.947], [11.841, 5.341, 12.586], [0.527, 10.931, 5.794]]}}, "run_times": ["melt and quench on a learned NEP in LAMMPS, and an anneal on PET-MAD-S 1.6, 6 runs (98 to 102 atoms): 594 to 628 s each on 4 vCPUs (Intel Xeon).", "r²SCAN+rVV10 relaxation in VASP, 6 runs (98 to 102 atoms): 502 to 1,237 s each on 16 vCPUs (AMD EPYC).", "r²SCAN response to a field in VASP, 4 runs (98 to 102 atoms): 1,843 to 3,996 s each on 16 vCPUs (AMD EPYC).", "r²SCAN+rVV10 force constants in VASP, 4 runs (98 to 102 atoms): 460 to 836 s each on 16 vCPUs (AMD EPYC, Intel Xeon).", "r²SCAN+rVV10 elastic constants in VASP, 6 runs (98 to 102 atoms): 664 to 1,379 s each on 16 vCPUs (AMD EPYC, Intel Xeon).", "HSE06 levels in VASP, 4 runs (98 to 102 atoms): 132 to 200 s each on 16 vCPUs (AMD EPYC).", "r²SCAN optical spectrum in VASP, 4 runs (98 to 102 atoms): 407 to 744 s each on 16 vCPUs (AMD EPYC, Intel Xeon)."]}